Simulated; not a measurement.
{"formula": "IrAsP", "space_group": "P2_1/c", "property": "elastic stiffness", "method": {"name": "r²SCAN, from the stresses under strains of about 1% with the atoms relaxed, at 0 K", "program": "dft", "known_error": "In our tests of r²SCAN on semiconductors and insulators without moments, the bulk modulus was typically 6% from the measured one (167 crystals), and the shear modulus 4%, mostly too high (57)."}, "notes": ["The constants are the independent ones, in Voigt's notation, with x along a and y in the plane of a and b.", "The first three moduli are a polycrystal's, as Hill's means of Reuss's and Voigt's bounds, and they give the sound speeds and the Debye temperature. The hydrostatic bulk modulus is a single crystal's, in the limit of zero pressure. The minimum conductivity is Cahill's estimate of what vibrations alone would carry in the same solid fully disordered, at high temperature, and isn't the crystal's.", "An elastically stable crystal can still have unstable vibrations.", "The values leave out spin–orbit coupling."], "structure": {"cell": {"a": 5.946, "b": 5.946, "c": 6.011, "beta": 111.64}, "sites": [["Ir", "4e", 0.2178, 0.0091, 0.2059], ["As", "4e", 0.3425, 0.6208, 0.1338], ["P", "4e", 0.1586, 0.1286, 0.8184]], "relaxed_in": "r²SCAN", "starting_structure": "a calculated one, made by putting other elements into a structure from the Materials Project or the Crystallography Open Database and relaxing it with the learned potential PET-OMat"}, "values": {"bulk_modulus_GPa": 187, "shear_modulus_GPa": 127, "young_modulus_GPa": 310, "poisson_ratio": 0.22, "elastically_stable": true, "elastic_constants_GPa": {"C11": 351, "C12": 85.2, "C13": 95.8, "C22": 443, "C23": 80.6, "C33": 377, "C44": 114, "C55": 109, "C66": 132, "C15": 18.1, "C25": -22.0, "C35": -29.0, "C46": -30.5}, "density_g_per_cm3": 10.0, "hydrostatic_bulk_modulus_GPa": 186, "bulk_modulus_bounds_GPa": [186, 188], "shear_modulus_bounds_GPa": [122, 131], "universal_anisotropy_index": 0.39, "bulk_over_shear_modulus": 1.48, "young_moduli_along_x_y_z_GPa": [310, 409, 334], "linear_compressibilities_along_x_y_z_per_TPa": [1.93, 1.57, 1.87], "longitudinal_sound_speed_km_per_s": 5.96, "transverse_sound_speed_km_per_s": 3.56, "mean_sound_speed_km_per_s": 3.94, "debye_temperature_K": 461, "minimum_lattice_thermal_conductivity_W_per_m_K": 1.1}, "ground_state": {"method": "r²SCAN", "program": "dft", "energy_above_hull_meV_per_atom": 0, "magnetic_order": "none"}, "notes_on_the_results": {"notes": ["The remaining notes are on the crystal's structure and ground state.", "At its size, the gap in r²SCAN is typically 20 to 40% too narrow, by our tests, and can be under half the real one."]}, "run_times": {"this_property": ["r²SCAN relaxation in a fixed cell for the elastic constants, 8 runs (12 atoms, 280 k-points): from 24 s to 41 s (both of those: 5 steps) on 16 vCPUs (AMD EPYC), summing to 4.4 min."]}}